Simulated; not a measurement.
{"formula": "Sr2Ni5Si4", "space_group": "C2/m", "property": "relaxed structure and formation energy", "method": {"name": "r²SCAN", "program": "dft", "known_error": "On alloys and other crystals with few anions or none in our tests, it missed measured formation enthalpies by 0.05 eV per atom and volumes by 1.5% on average. Its competing phases and elements may have used any of our builds. Put on one zero, their energies agreed within 0.13 meV per atom in nine of ten, but about one magnetic run in fifty ended in another state."}, "notes": ["DFT took every step of the relaxation. No distortion of lower symmetry was looked for, except any that an order of spins or orbitals brings, so the crystal may be unstable against one.", "The hull is built from a list of measured and predicted phases of these elements, in the same method. Most of those were relaxed by a learned potential and then loosely by DFT, which in a few left the potential's cell as it was.", "In our tests the cohesive energies of 22 transition metals missed by 0.4 eV per atom on average, and a compound carries its elements' errors in proportion.", "The states at the Fermi level are averaged over about 0.1 eV.", "A label such as Ni1 counts that element's sites, in the structure's order.", "The formation energy is relative to fcc Sr (ferromagnetic in r²SCAN, unlike the real metal; the moments lower that metal by about 8 meV per Sr atom), ferromagnetic fcc Ni and diamond Si.", "Our list of phases has no other structure of this formula, so none was compared."], "caution": "Some of these results are doubtful; see the notes after them.", "values": {"formation_energy_eV_per_atom": -0.569, "energy_above_hull_meV_per_atom": 13, "cohesive_energy_eV_per_atom": 4.71, "band_gap_eV": 0.0, "states_at_fermi_level_per_eV_per_atom": 0.48, "unenhanced_sommerfeld_coefficient_mJ_per_K2_per_mol_of_atoms": 1.13, "density_g_per_cm3": 5.22, "volume_Å3_per_atom": 16.82, "magnetic_order": "none", "dimensions_of_bonding": 3, "is_polar": false, "nearest_neighbours_Å": {"Ni–Si": 2.2, "Ni–Ni": 2.41, "Sr–Si": 3.21}, "neighbours": {"Sr": "7 Si at 3.21 to 3.37 Å, 8 Ni at 3.23 to 3.59 Å and 3 Sr (2 at 3.91 and 1 at 3.92 Å) [1 more Si at 3.91 Å]", "Ni1": "6 Ni (2 at 2.41 and 4 at 2.60 Å) and 6 Si (4 at 2.45 and 2 at 2.69 Å)", "Ni2": "4 Si (1 at 2.23, 1 at 2.29 and 2 at 2.37 Å), 5 Ni (1 at 2.41, 2 at 2.68 and 2 at 2.89 Å) and 3 Sr (2 at 3.23 and 1 at 3.42 Å)", "Ni3": "4 Si (2 at 2.20, 1 at 2.25 and 1 at 2.28 Å), 4 Ni (2 at 2.60 and 2 at 2.89 Å) and 4 Sr (1 at 3.46, 1 at 3.49 and 2 at 3.53 Å) [1 more Ni at 3.42 Å]", "Si1": "4 Ni (2 at 2.20, 1 at 2.29 and 1 at 2.69 Å) and 5 Sr (1 at 3.26, 2 at 3.30 and 2 at 3.37 Å)", "Si2": "7 Ni at 2.23 to 2.45 Å, 1 Si at 2.97 Å and 2 Sr at 3.21 Å"}, "lowest_mixture_of_other_formulas": [{"formula": "SrNi2Si2", "space_group": "Cmcm", "share_of_atoms": 0.455, "formation_energy_eV_per_atom": -0.585, "structure_is_by_analogy": true}, {"formula": "SrNi5Si3", "space_group": "Cmcm", "share_of_atoms": 0.409, "formation_energy_eV_per_atom": -0.587, "structure_is_from": "Alexandria"}, {"formula": "SrNiSi", "space_group": "P2_13", "share_of_atoms": 0.136, "formation_energy_eV_per_atom": -0.552, "structure_is_by_analogy": true}], "energy_above_that_mixture_meV_per_atom": 13}, "structure": {"cell": {"a": 11.955, "b": 3.906, "c": 9.021, "beta": 118.57}, "sites": [["Sr", "4i", 0.3155, 0, 0.352], ["Ni", "2a", 0, 0, 0], ["Ni", "4i", 0.1659, 0, 0.92], ["Ni", "4i", 0.4632, 0, 0.7919], ["Si", "4i", 0.0305, 0, 0.3154], ["Si", "4i", 0.3627, 0, 0.9523]], "relaxed_in": "r²SCAN", "before_relaxation": {"source": "a guess, made by putting other elements into a structure that a learned potential had relaxed, and scaling its cell", "space_group": "C2/m", "cell": {"a": 11.946, "b": 3.853, "c": 9.193, "beta": 118.45}, "sites": [["Sr", "4i", 0.3204, 0, 0.3556], ["Ni", "2a", 0, 0, 0], ["Ni", "4i", 0.169, 0, 0.9291], ["Ni", "4i", 0.4591, 0, 0.8016], ["Si", "4i", 0.0251, 0, 0.2926], ["Si", "4i", 0.3628, 0, 0.9574]]}}, "notes_on_the_results": {"notes": ["Started from a learned potential's guess instead, DFT relaxes the crystal into another form, which isn't clearly lower.", "No lower state came from starting with parallel or opposed spins."]}, "run_times": {"relaxation_and_ground_state": ["The learned potential PET-OMat, first guess at the structure, which DFT may not use (11 atoms): 8 s on 4 vCPUs (AMD EPYC).", "r²SCAN single point, 6 runs (11 atoms): from 9 s (200 k-points, light settings) to 15 s (216 k-points, light settings) on 4 vCPUs (AMD EPYC), summing to 73 s.", "r²SCAN single point, 19 runs: from 7 s (11 atoms, 200 k-points, spin-polarised, light settings) to 18 s (22 atoms, 100 k-points, spin-polarised, light settings) on 16 vCPUs (AMD EPYC), summing to 3.3 min.", "r²SCAN relaxation, 3 runs (11 atoms, 6 steps): from 8 s (108 k-points) to 17 s (240 k-points) on 16 vCPUs (AMD EPYC), summing to 41 s.", "r²SCAN single point with band energies (11 atoms, 240 k-points, bands at 314 k-points): 15 s on 16 vCPUs (AMD EPYC).", "Together these used 74 vCPU-minutes."]}}